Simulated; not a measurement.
{"formula": "GeSi", "space_group": "F-43m", "property": "point defect", "of": {"defect": "La on Si's site"}, "method": {"name": "HSE06 supercell at one k-point, with the atoms relaxed from where r²SCAN left them after a search in PBEsol, and corrected for its size, with r²SCAN's changes of energy in a larger supercell of 256 atoms", "program": "VASP 6.6.1, with our DFT code for the band gap and the permittivities, our DFT code for the step to the valence-band top, and pydefect 0.10.1 for the correction", "known_error": "This sort of defect wasn't checked systematically, but donors' levels deeper than 0.1 eV were 0.3 eV from measured ones on average, and anion vacancies' 0.5 eV; those tests had no larger supercell and no relaxation in the hybrid. This method failed a later check on impurities of many sorts, though it would have passed without the cases in Ge. It missed 11 of 52 measured levels, and we allowed at most a fifth. With each missed one put at a band edge, it was off by 17% of the gap on average, and a guess of mid-gap by 24%. That leaves out 54 more, which it hadn't settled or hadn't been run for. Of the 33 in hosts other than Ge it missed 2, and was off by 9%, against that guess's 24%. Any check of this hybrid's levels against measurement, here or in the notes, used r²SCAN's step from the supercell's highest filled level to the valence-band top. None was repeated with the hybrid's own step, which is used here. That step is calculated in our DFT code, and is taken to be the same in VASP. None of our checks against measurement used the larger supercell that is used here, or its k-point."}, "notes": ["Where La has a partly filled d or f shell, its levels are less sure, since its starting structures and spins come from semilocal functionals, and a hybrid too can misplace such a shell."], "caution": "Some of these results are doubtful; see the notes after them.", "structure": {"cell": {"a": 5.545}, "sites": [["Ge", "4a", 0, 0, 0], ["Si", "4c", 0.25, 0.25, 0.25]], "relaxed_in": "r²SCAN", "starting_structure": "a calculated one from the Materials Project"}, "values": {"host_band_gap_eV": 1.1, "stable_charges": [1, 0, -1], "further_charges_may_be_stable": true, "transition_levels": [{"charges": "+1/0", "above_valence_band_eV": 0.43, "below_conduction_band_eV": 0.67}, {"charges": "0/-1", "above_valence_band_eV": 0.49, "below_conduction_band_eV": 0.61}]}, "ground_state": {"method": "r²SCAN", "program": "our DFT code", "energy_above_hull_meV_per_atom": 13, "magnetic_order": "none"}, "notes_on_the_results": {"notes": ["Charges from +1 to −2 were calculated, in a supercell of 54 atoms whose images lie 11.8 Å apart. There, at one mean-value k-point, away from Γ, VASP relaxed 13 defect structures with PBEsol, and then, with r²SCAN, the best at each charge that the defect held. A relaxation stops, often at its first step in the second functional, once it is predicted to gain under 4 meV more in the first or 8 meV in the second, and that gain is counted. One that runs out of steps may have up to 50 meV left. The size correction (after Kumagai and Oba) uses a static permittivity of 13.0.", "VASP then relaxed the perfect cell and four of the defect's structures in HSE06, on the same lattice. The perfect cell's atoms hardly moved. The valence-band top is the perfect cell's highest level, moved by HSE06's own step from its k-point to the true top, and the gap of 1.1 eV is HSE06's by our DFT code. The step from the perfect cell's highest filled level to the valence-band top is 0.26 eV, by two HSE06 runs in our DFT code on r²SCAN's structures: the perfect supercell at its one k-point, and the crystal's own cell on a k-mesh. Having only one k-point shifts that level, usually downwards through the exact exchange, and counting the step from it cancels that error.", "With r²SCAN, VASP also relaxed the states that come within 1 eV of being stable in a larger supercell, of 256 atoms whose images lie 19.2 Å apart, and corrected them likewise. That changed their energies by +0.94 eV at +1, +0.61 eV at 0, +0.31 eV at −1 and +0.16 eV at −2. That cell is body-centred cubic, and its one k-point, the zone's corner P, at (¼, ¼, ¼), keeps the whole symmetry of a tetrahedral site. The first cell's k-point doesn't, and so it splits degenerate levels, and can lower a defect's energy and distort it falsely. So a distortion that is described here may be partly or wholly false. HSE06 wasn't run in that cell, and its energies at those charges are given the same changes. A still larger cell might move a level by up to as much again, either way.", "The structure changes from the first supercell to the larger, by about 0.3 Å at a charge of 0 and 0.3 Å at a charge of −2. So that change of energy includes a change of form, which the hybrid may not share, and the levels beside such a charge are less sure.", "In the larger supercell, at a charge of −2, a filled and an empty orbital of the same spin lie within 0.13 eV, and the atoms may have stopped short of a distortion that would split them further. So the energy at a charge of −2 turns on that, and isn't settled.", "As the Fermi level rises through the gap, the defect's charge goes from +1 to 0, then −1. (+1/0) lies 0.43 eV above the valence-band top and 0.67 eV below the conduction-band bottom. (0/−1) lies 0.49 eV above the valence-band top and 0.61 eV below the conduction-band bottom.", "At a charge of −1, it has 4 Ge at 2.81 to 2.97 Å and 3 Si at 3.11 to 3.42 Å, where Si had 4 Ge at 2.40 Å, and lies 1.2 Å off the site, and one Ge atom has moved 1.6 Å away from the defect's site, and two Ge have formed a bond of 2.78 Å. At a charge of 0, with one unpaired electron and 49% of the atoms' spin on two Ge and one La, it has 4 Ge at 2.79 to 2.98 Å and 2 Si at 3.20 Å, where Si had 4 Ge at 2.40 Å, and lies 1.2 Å off the site, and one Ge atom has moved 1.3 Å away from the defect's site, and two Ge have formed a bond of 2.78 Å. At a charge of +1, it has 4 Ge at 2.79 to 3.01 Å and 4 Si at 3.31 to 3.34 Å, where Si had 4 Ge at 2.40 Å, and lies 1.2 Å off the site, and 2 Ge atoms have moved 0.8 to 0.9 Å away from the defect's site.", "The defect's own relaxation in HSE06 gained 0.01 eV at +1, 0.01 eV at 0, 0.01 eV at −1 and 0.01 eV at −2.", "No figures are given for its capture of an electron at a charge of 0, since the atoms' relaxation between the two charges was calculated only in the first supercell, whose k-point can distort them falsely.", "This La has no valence electron left to give once the defect's charge is −1, so at +1 the further holes are on the host's atoms. At a charge of +1 and 0 the larger supercell changed the energy by far more than is usual, which may come from the first cell's k-point or from a change of structure, so the energies and levels there are less sure. Only the nearest neighbours are listed, so longer bonds may be left out.", "The charge 0 is stable by only 0.03 eV, which is within this method's error, so it may not be stable at all.", "Another form of this crystal is 5 meV per atom lower, so this one may be unstable to a distortion that this supercell can't hold.", "The remaining notes are on the crystal's structure and ground state.", "At its size, the gap in r²SCAN is typically 20 to 40% too narrow, by our tests, and can be under half the real one."]}, "run_times": {"this_property": ["Our DFT code, r²SCAN single point (2 atoms, 6×6×6 k-mesh): 2 s on 4 vCPUs (AMD EPYC 9R05).", "Our DFT code, HSE06 single point with band energies (2 atoms, 7×7×7 k-mesh, bands at 3 k-points): 6 s on 16 vCPUs (AMD EPYC).", "Our DFT code, r²SCAN single point with band energies (2 atoms, 432 k-points, bands at 4 k-points): 3 s on 4 vCPUs (Intel Xeon 6975P-C).", "Our DFT code, r²SCAN DFPT Γ-point phonons, permittivity and Born charges with their ground state (2 atoms, 7×7×7 k-mesh, 10×10×10 k-mesh for the density and further k-points of its own for the field's response): 12 s on 4 vCPUs (Intel Xeon 6975P-C).", "pydefect, finite-size charge corrections, 20 runs: 1 to 5 s each on 4 vCPUs, summing to 43 s.", "Our DFT code, HSE06 single point of the perfect supercell for the step to the valence-band top (54 atoms, 1 k-point): 18 s on 16 vCPUs (Intel Xeon).", "Our DFT code, HSE06 single point with band edges for the step to the valence-band top (2 atoms, 576 k-points): 9 s on 16 vCPUs (Intel Xeon).", "Its runs, timed or not, include those on the perfect crystal, and the semilocal search for the defect's structures."]}}